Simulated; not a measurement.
{"formula": "RbNaAl2Br8", "space_group": "R-3", "property": "spin–orbit splittings at the band edges", "method": {"name": "r²SCAN with spin–orbit coupling", "program": "dft", "known_error": "In our tests on 11 semiconductors with no atom heavier than tellurium, r²SCAN's split-off energies were typically 5% under the measured ones (in Carrier and Wei, arXiv:cond-mat/0403409), while its gaps are usually too narrow, and its spin splittings have had only one test against measurement (Sakano et al., arXiv:1205.3005)."}, "notes": ["The bands, and so the gap, were made self-consistent with spin–orbit coupling, with no atom moved.", "The crystal has an inversion, which with time reversal keeps every level twofold, so no band's spins are split.", "The remaining notes are on the crystal's structure and ground state.", "The gap of a halide in r²SCAN+rVV10 is typically 25 to 35% too narrow, by our tests."], "structure": {"cell": {"a": 6.745, "c": 28.759}, "sites": [["Rb", "3a", 0, 0, 0], ["Na", "3b", 0, 0, 0.5], ["Al", "6c", 0, 0, 0.2521], ["Br", "6c", 0, 0, 0.3322], ["Br", "18f", -0.0032, 0.3535, 0.4398]], "relaxed_in": "r²SCAN+rVV10", "starting_structure": "a calculated one from the Alexandria database"}, "values": {"r²SCAN_gap_without_the_coupling_eV": 5.05, "r²SCAN_gap_with_the_coupling_eV": 4.95, "valence_top_at": "Γ", "conduction_bottom_at": "Γ", "valence_spin_splitting_meV": 0, "valence_spin_splitting_coefficient_α_eV_Å": 0, "conduction_spin_splitting_meV": 0, "conduction_spin_splitting_coefficient_α_eV_Å": 0}, "ground_state": {"method": "r²SCAN+rVV10", "program": "dft", "energy_above_hull_meV_per_atom": 0, "magnetic_order": "none"}, "notes_on_the_results": {"notes": ["Without the coupling, neither edge is a threefold level that lies clear of the other bands, so no split-off energy is given."]}, "run_times": {"this_property": ["r²SCAN single point, 2 runs (12 atoms): 9 s (32 k-points) and 16 s (108 k-points) on 4 vCPUs (Intel Xeon).", "r²SCAN single point with band energies (12 atoms, 32 k-points, bands at 50 k-points): 9 s on 16 vCPUs (Intel Xeon).", "r²SCAN single point with band energies (12 atoms, 32 k-points, bands at 33 k-points): 14 s on 4 vCPUs (Intel Xeon).", "r²SCAN+SOC single point with band energies (12 atoms, 32 k-points, with a search for the band edges over many further k-points): 16 s on 16 vCPUs (Intel Xeon).", "Together these used 9.3 vCPU-minutes."]}}